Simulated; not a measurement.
{"formula": "CaGa2O4", "space_group": "Ama2", "property": "Seebeck coefficient against doping and temperature", "of": {"carriers": "electrons"}, "method": {"name": "Boltzmann equation at a constant relaxation time, on HSE06's bands with spin–orbit coupling, as our own script fitted them to its levels and r²SCAN's", "program": "The DFT code and BoltzTraP2 26.3.1", "known_error": "In our only tests with gaps over 1 eV in r²SCAN, on three oxides and TiCoSb, whose gaps reach 2.2 eV, it fell short of all 14 measured coefficients, typically by a third. Our checks add no k-points between the lines that a note describes, so a value can occasionally be off by several times what they show, above all where many bands cross near an edge, as in a supercell."}, "notes": ["Each mass is that of one parabolic band with as many electrons and the same conductivity or Seebeck coefficient.", "The values without an axis are for grains of all orientations side by side.", "While one sign of carrier conducts, the coefficient depends on how the relaxation time changes with energy, and not on its length. The second set of values has scattering in proportion to the density of states, which in doped crystals missed measurements by more, nearly always falling short, and sometimes had the wrong sign.", "The highest power factor is sought among the dopings of 10¹⁷ to 10²¹ per cm³ that give the coefficient the carriers' own sign, and leave the Fermi level within 0.5 eV of the gap.", "Doping only moves the Fermi level in the static crystal's bands, which is crude at 10²¹ per cm³. Phonon drag and polarons are left out, and whether the crystal can be so doped or so heated isn't calculated.", "The remaining notes are on the crystal's structure and ground state.", "The gap in r²SCAN is typically 20 to 30% too narrow, by our tests."], "structure": {"cell": {"a": 8.401, "b": 8.631, "c": 5.279}, "sites": [["Ca", "4b", 0.25, 0.0184, 0], ["Ga", "8c", 0.0525, 0.1807, 0.4501], ["O", "4a", 0, 0, 0.2836], ["O", "4b", 0.25, 0.2362, 0.323], ["O", "8c", 0.0662, 0.1675, 0.7941]], "relaxed_in": "r²SCAN", "starting_structure": "a calculated one from the Open Quantum Materials Database"}, "values": {"net_doping_per_cm3": [1e+18, 1e+19, 1e+20, 1e+21], "seebeck_coefficient_microvolt_per_K": {"300 K": [-370, -183, -54, null], "600 K": [-460, -266, -102, null], "900 K": [-514, -318, -140, null]}, "seebeck_coefficient_with_scattering_by_density_of_states_microvolt_per_K": {"300 K": [-326, null, -33, null], "600 K": [-413, -221, -68, null], "900 K": [-465, -270, -99, null]}, "seebeck_coefficient_by_axis_microvolt_per_K": {"a": {"300 K": [-370, -183, -54, null], "600 K": [-460, -266, -101, null], "900 K": [-513, -317, -139, null]}, "b": {"300 K": [-371, -183, -54, null], "600 K": [-461, -267, -102, null], "900 K": [-515, -319, -141, null]}, "c": {"300 K": [-371, -183, -54, null], "600 K": [-460, -266, -102, null], "900 K": [-514, -318, -140, null]}}, "conductivity_over_relaxation_time_1e18_per_ohm_m_s": {"300 K": [0.072, 0.72, 6.8, null], "600 K": [0.07, 0.7, 6.7, null], "900 K": [0.068, 0.68, 6.6, null]}, "conductivity_over_relaxation_time_by_axis_1e18_per_ohm_m_s": {"a": {"300 K": [0.067, 0.66, 6.2, null], "600 K": [0.065, 0.65, 6.1, null], "900 K": [0.063, 0.63, 6.0, null]}, "b": {"300 K": [0.07, 0.7, 6.7, null], "600 K": [0.069, 0.68, 6.6, null], "900 K": [0.067, 0.67, 6.4, null]}, "c": {"300 K": [0.08, 0.79, 7.5, null], "600 K": [0.077, 0.77, 7.4, null], "900 K": [0.075, 0.75, 7.2, null]}}, "fermi_level_above_the_conduction_band_bottom_eV": {"300 K": [-0.05, 0.03, 0.19, null], "600 K": [-0.15, -0.02, 0.18, null], "900 K": [-0.27, -0.08, 0.16, null]}, "conductivity_mass_in_electron_masses": {"300 K": [0.39, 0.39, 0.41, null], "600 K": [0.4, 0.4, 0.42, null], "900 K": [0.41, 0.41, 0.43, null]}, "seebeck_mass_in_electron_masses": {"300 K": [0.38, 0.38, 0.39, null], "600 K": [0.39, 0.39, 0.39, null], "900 K": [0.39, 0.39, 0.4, null]}, "highest_power_factor_over_relaxation_time_1e10_W_per_m_K2_s": {"300 K": 2.6, "600 K": 7.1, "900 K": 13}, "doping_at_that_power_factor_per_cm3": {"300 K": 2e+19, "600 K": 6e+19, "900 K": 1e+20}, "seebeck_coefficient_at_that_power_factor_microvolt_per_K": {"300 K": -132, "600 K": -134, "900 K": -135}, "gap_of_these_bands_eV": 4.36}, "ground_state": {"method": "r²SCAN", "program": "dft", "energy_above_hull_meV_per_atom": 53, "magnetic_order": "none"}, "notes_on_the_results": {"notes": ["The bands are r²SCAN's, corrected by a fit to HSE06's own levels at 40 k-points. Near the edges the fit misses a point that is left out of it by about 3 meV, on average.", "The bands have a gap of 4.36 eV, against a gap of 3.26 eV in r²SCAN with spin–orbit coupling.", "Within 0.3 eV of their bottom, the conduction bands have minima at Γ (one valley).", "The sums count the calculated bands' states within 1.2 eV of the band edges, with BoltzTraP2's limit on the Fermi function's argument (fd._FD_XMAX) set to 60. For the second set, our script finds the mean squared velocity at each energy in bins of 0.005 meV, on up to eight randomly shifted k-meshes.", "BoltzTraP2 interpolated the bands from 302 k-points that symmetry leaves distinct, and misses further points near the edges by about 1 meV. The crystal's lattice planes lie up to 8.4 Å apart, so each k-point near a band edge was put on a line of 12 across the zone, at right angles to those planes. As a check, the sums were repeated with lines of half as many, and with a Fourier series that is smoother from one line to the next, each time with other random shifts. That changes the given tables of Seebeck coefficients and conductivities by 5% or less, with a coefficient's size taken as at least 86 μV/K and at most 500. Any that it changes by over 5%, or doesn't give, is null, as is an axis's coefficient wherever its conductivity is. So is any mass or power factor that rests on one, or itself changes by over 10%, or whose best doping isn't settled.", "A Seebeck coefficient is also null where the Fermi level would lie over 0.5 eV beyond the gap, which wasn't calculated.", "The remaining notes are on the crystal's structure and ground state.", "The crystal lies 53 meV per atom above another structure of this formula, a measured one (COD 2002270) in space group Pna2_1."]}, "run_times": {"this_property": ["r²SCAN+SOC single point with band energies, 4 runs (14 atoms, 48 k-points): from 9 s (bands at 10 k-points) to 38 s (bands at 58 k-points) on 16 vCPUs, summing to 96 s.", "Gaussian-process model of a hybrid's correction to the bands, 3 runs: 1 to 2 s each on 4 vCPUs (AMD EPYC), summing to 5 s.", "HSE06+SOC single point with band energies, 2 runs (14 atoms, 24 k-points, light settings): 2.5 min (bands at 18 k-points) and 3.9 min (bands at 12 k-points) on 16 vCPUs (Intel Xeon).", "r²SCAN+SOC single point with band energies, 2 runs (14 atoms, 48 k-points, bands at 105 k-points): 52 s to 1.8 min each on 16 vCPUs (Intel Xeon).", "BoltzTraP2, band interpolation and Boltzmann transport, 3 runs (14 atoms, 20 bands): from 31 s (302 irreducible k-points) to 38 s (207 irreducible k-points) on 4 vCPUs (AMD EPYC), summing to 1.7 min.", "BoltzTraP2, band interpolation and search for valleys (14 atoms, 20 bands, 98 irreducible k-points): 3 s on 4 vCPUs (AMD EPYC).", "Together these used 3.0 vCPU-hours."]}}